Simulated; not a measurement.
{"material": "monolayer SnO on NbC(100)", "family": "contacts to monolayer semiconductors", "design": {"channel": "SnO", "contact": "NbC", "face": null}, "system": "monolayer SnO on NbC(100)", "channel": "SnO", "contact": "NbC", "contact_structure": "rock salt", "contact_face": "(100)", "method": "One unstrained sheet on a slab of the contact, relaxed in r²SCAN+rVV10 by our DFT code, with 0.1 eV of Gaussian smearing, from a structure that the learned potential PET-MAD had chosen and relaxed. The free sheet's HSE06 band edges, with spin–orbit shifts from r²SCAN in VASP, are placed by the electrostatic potential at the sheet's innermost atoms. The values are the cells' weighted mean.", "check_against_measurements": {"summary": "Against published spectra of 18 monolayers on clean conductors (such as those of Bruix et al.), hole barriers were 0.20 eV off (root mean square, and 0.64 at worst), and the change from one channel to another 0.13 eV off, while three monolayer transistors' electron barriers (Xing et al. and Liu et al.) were 0.16 to 0.63 eV under the calculated ones. The change from one contact to another is much less sure: in those spectra it was 0.23 eV off, no better than predicting no change (0.20), and in devices, mostly of thicker flakes that were calculated as one sheet, it was 0.34 eV off against 0.42, a gain that rests on one laboratory's series, with only 5 of 14 large calculated changes measured at half their size or more. One more measured contact gave no result, as its relaxation didn't settle. A later comparison, with one spectrum each of MoSSe, WSSe, PtTe₂, phosphorene, arsenene and PbI₂ (such as that of Sakano et al.), was worse: their hole barriers were 0.38 eV off (0.73 for phosphorene), and a change of channel 0.41 eV, against 0.73 for predicting none. Beyond those, only the dichalcogenides of Mo and W, PtSe₂, InSe and GaSe were compared. The other properties, the metallic compounds and most of the other contacts weren't.", "properties": {"electron barrier": {"bar": "missed, with an error of 0.23 eV in a change of contact in spectra, against 0.20 for predicting no change, though it met the bar in devices and, over all the spectra, for a change of channel", "least_change_taken_as_resolved": "0.45 eV"}, "hole barrier": {"bar": "missed, with an error of 0.23 eV in a change of contact in spectra, against 0.20 for predicting no change, though it met the bar in devices and, over all the spectra, for a change of channel", "least_change_taken_as_resolved": "0.45 eV"}}, "failed": {"a barrier's change between two contacts, against spectra": "an error in a change of 0.23 eV, against a bar of 0.40 and 0.20 for predicting no change, though it beat that against devices"}}, "limits": "This is an ideal, clean and static contact to an undoped sheet, unlike a metal that is evaporated straight onto one. The free sheet's edges are moved rigidly, which leaves out the contact's screening of the gap and the mixing of their states. Barriers read from transistors can be far lower. Only pure Fe, Co and Ni have spin, and no charge density wave is looked for, though a contact's free top layer can relax into one. The sheet can shift one thin slab's work function by up to about 0.3 eV.", "caution": "Some of these results are doubtful; see the notes after them.", "definitions": "The electron barrier is the sheet's conduction edge less the Fermi level, and the hole barrier the Fermi level less its valence edge. The spacing is between the two facing planes of atoms. The work of separation parts the two without letting either relax.", "free_sheet": {"structure": "litharge type", "lattice_A": [3.755, 3.755], "ionisation_energy_eV": 6.131, "electron_affinity_eV": 2.143}, "values": {"electron_barrier_eV": 1.331, "hole_barrier_eV": 2.658, "work_function_of_slab_underside_eV": 3.682, "vacuum_level_change_on_adding_sheet_eV": -0.193, "rigid_work_of_separation_J_per_m2": 0.67, "spacing_between_outer_planes_A": 2.993}, "cells": [{"contact_thickness": "4 planes", "contact_strains": [-0.0126, -0.0126], "area_A2": 126.89, "weight": 0.5, "values": {"electron_barrier_eV": 1.3, "hole_barrier_eV": 2.688, "work_function_of_slab_underside_eV": 3.679, "vacuum_level_change_on_adding_sheet_eV": -0.219, "rigid_work_of_separation_J_per_m2": 0.64, "spacing_between_outer_planes_A": 3.023}, "largest_force_eV_per_A": 0.029, "structure_from_learned_potential": {"cell_A": [[11.265, 0.0, 0.0], [0.0, 11.265, 0.0], [0.0, 0.0, 26.692]], "symbols": ["Sn", "Sn", "O", "O", "Sn", "Sn", "O", "O", "Sn", "Sn", "O", "O", "Sn", "Sn", "O", "O", "Sn", "Sn", "O", "O", "Sn", "Sn", "O", "O", "Sn", "Sn", "O", "O", "Sn", "Sn", "O", "O", "Sn", "Sn", "O", "O", "Nb", "Nb", "Nb", "Nb", "Nb", "Nb", "Nb", "Nb", "Nb", "Nb", "Nb", "Nb", "Nb", "C", "C", "C", "C", "C", "C", "C", "C", "C", "C", "C", "C", "C", "Nb", "Nb", "Nb", "Nb", "Nb", "Nb", "Nb", "Nb", "Nb", "Nb", "Nb", "Nb", "Nb", "C", "C", "C", "C", "C", "C", "C", "C", "C", "C", "C", "C", "C", "Nb", "Nb", "Nb", "Nb", "Nb", "Nb", "Nb", "Nb", "Nb", "Nb", "Nb", "Nb", "Nb", "C", "C", "C", "C", "C", "C", "C", "C", "C", "C", "C", "C", "C", "Nb", "Nb", "Nb", "Nb", "Nb", "Nb", "Nb", "Nb", "Nb", "Nb", "Nb", "Nb", "Nb", "C", "C", "C", "C", "C", "C", "C", "C", "C", "C", "C", "C", "C"], "positions_A": [[11.313, 10.583, 19.279], [13.374, 12.5, 17.2], [11.325, 12.412, 18.084], [13.349, 10.629, 18.378], [11.38, 14.237, 19.495], [13.368, 16.128, 17.201], [11.486, 16.141, 18.37], [13.312, 14.208, 18.498], [11.44, 18.18, 19.278], [13.383, 20.105, 17.03], [11.41, 20.107, 17.972], [13.265, 18.172, 18.087], [15.258, 10.515, 19.5], [17.005, 12.507, 17.212], [15.294, 12.445, 18.505], [17.094, 10.462, 18.096], [15.18, 14.319, 19.692], [16.993, 16.142, 17.211], [15.067, 16.196, 18.507], [17.051, 14.435, 18.507], [15.097, 18.125, 19.506], [16.975, 19.792, 17.036], [15.174, 19.952, 18.268], [17.008, 18.018, 18.397], [18.92, 10.446, 19.288], [20.649, 12.525, 17.035], [18.868, 12.488, 18.401], [20.654, 10.555, 17.97], [18.981, 14.398, 19.511], [20.964, 16.108, 17.032], [19.03, 16.233, 18.098], [20.806, 14.319, 18.275], [19.05, 18.058, 19.288], [20.812, 19.95, 16.854], [18.948, 19.792, 17.971], [20.97, 18.081, 17.966], [0.873, 6.92, 13.677], [2.586, 9.523, 13.735], [0.01, 0.005, 13.677], [1.738, 2.579, 13.705], [3.445, 5.193, 13.707], [5.213, 7.804, 13.734], [6.925, 10.407, 13.677], [4.352, 0.87, 13.704], [6.06, 3.483, 13.705], [7.787, 6.058, 13.677], [9.532, 8.664, 13.765], [8.673, 1.719, 13.733], [10.389, 4.345, 13.736], [7.365, 8.23, 13.91], [9.098, 10.831, 13.913], [6.508, 1.302, 13.896], [8.212, 3.9, 13.911], [9.965, 6.498, 13.91], [0.433, 9.098, 13.91], [2.169, 0.421, 13.899], [10.85, 2.163, 13.913], [1.288, 4.76, 13.897], [3.031, 7.345, 13.914], [4.768, 9.982, 13.909], [3.9, 3.032, 13.906], [5.628, 5.64, 13.896], [9.965, 6.499, 11.533], [0.433, 9.098, 11.533], [9.098, 10.831, 11.533], [10.831, 2.166, 11.533], [1.3, 4.766, 11.533], [3.033, 7.365, 11.533], [4.766, 9.965, 11.533], [2.166, 0.433, 11.533], [3.899, 3.033, 11.533], [5.632, 5.632, 11.533], [7.365, 8.232, 11.533], [6.499, 1.3, 11.533], [8.232, 3.899, 11.533], [5.199, 7.799, 11.618], [6.932, 10.398, 11.618], [4.332, 0.866, 11.618], [6.066, 3.466, 11.618], [7.799, 6.066, 11.618], [9.532, 8.665, 11.618], [0.0, 0.0, 11.618], [8.665, 1.733, 11.618], [10.398, 4.332, 11.618], [0.866, 6.932, 11.618], [2.6, 9.532, 11.618], [1.733, 2.6, 11.618], [3.466, 5.199, 11.618], [7.799, 6.066, 9.394], [9.532, 8.665, 9.394], [6.932, 10.398, 9.394], [8.665, 1.733, 9.394], [10.398, 4.332, 9.394], [0.866, 6.932, 9.394], [2.6, 9.532, 9.394], [0.0, 0.0, 9.394], [1.733, 2.6, 9.394], [3.466, 5.199, 9.394], [5.199, 7.799, 9.394], [4.332, 0.866, 9.394], [6.066, 3.466, 9.394], [3.033, 7.365, 9.29], [4.766, 9.965, 9.29], [2.166, 0.433, 9.29], [3.899, 3.033, 9.29], [5.632, 5.632, 9.29], [7.365, 8.232, 9.29], [9.098, 10.831, 9.29], [6.499, 1.3, 9.29], [8.232, 3.899, 9.29], [9.965, 6.499, 9.29], [0.433, 9.098, 9.29], [10.831, 2.166, 9.29], [1.3, 4.766, 9.29], [5.632, 5.632, 7.222], [7.365, 8.232, 7.222], [4.766, 9.965, 7.222], [6.499, 1.3, 7.222], [8.232, 3.899, 7.222], [9.965, 6.499, 7.222], [0.433, 9.098, 7.222], [9.098, 10.831, 7.222], [10.831, 2.166, 7.222], [1.3, 4.766, 7.222], [3.033, 7.365, 7.222], [2.166, 0.433, 7.222], [3.899, 3.033, 7.222], [0.866, 6.932, 7.0], [2.6, 9.532, 7.0], [0.0, 0.0, 7.0], [1.733, 2.6, 7.0], [3.466, 5.199, 7.0], [5.199, 7.799, 7.0], [6.932, 10.398, 7.0], [4.332, 0.866, 7.0], [6.066, 3.466, 7.0], [7.799, 6.066, 7.0], [9.532, 8.665, 7.0], [8.665, 1.733, 7.0], [10.398, 4.332, 7.0]]}, "structure_after_dft": {"cell_A": [[11.265, 0.0, 0.0], [0.0, 11.265, 0.0], [0.0, 0.0, 26.692]], "symbols": ["Sn", "Sn", "O", "O", "Sn", "Sn", "O", "O", "Sn", "Sn", "O", "O", "Sn", "Sn", "O", "O", "Sn", "Sn", "O", "O", "Sn", "Sn", "O", "O", "Sn", "Sn", "O", "O", "Sn", "Sn", "O", "O", "Sn", "Sn", "O", "O", "Nb", "Nb", "Nb", "Nb", "Nb", "Nb", "Nb", "Nb", "Nb", "Nb", "Nb", "Nb", "Nb", "C", "C", "C", "C", "C", "C", "C", "C", "C", "C", "C", "C", "C", "Nb", "Nb", "Nb", "Nb", "Nb", "Nb", "Nb", "Nb", "Nb", "Nb", "Nb", "Nb", "Nb", "C", "C", "C", "C", "C", "C", "C", "C", "C", "C", "C", "C", "C", "Nb", "Nb", "Nb", "Nb", "Nb", "Nb", "Nb", "Nb", "Nb", "Nb", "Nb", "Nb", "Nb", "C", "C", "C", "C", "C", "C", "C", "C", "C", "C", "C", "C", "C", "Nb", "Nb", "Nb", "Nb", "Nb", "Nb", "Nb", "Nb", "Nb", "Nb", "Nb", "Nb", "Nb", "C", "C", "C", "C", "C", "C", "C", "C", "C", "C", "C", "C", "C"], "positions_A": [[11.336, 10.616, 19.084], [13.394, 12.496, 16.963], [11.319, 12.391, 17.841], [13.37, 10.656, 18.173], [11.383, 14.228, 19.258], [13.367, 16.115, 16.968], [11.522, 16.134, 18.17], [13.315, 14.175, 18.29], [11.479, 18.165, 19.085], [13.368, 20.11, 16.81], [11.424, 20.131, 17.821], [13.257, 18.186, 17.846], [15.275, 10.519, 19.263], [17.013, 12.535, 16.976], [15.329, 12.453, 18.299], [17.112, 10.458, 17.849], [15.178, 14.319, 19.483], [16.975, 16.142, 16.982], [15.033, 16.191, 18.312], [17.053, 14.471, 18.322], [15.091, 18.127, 19.27], [17.0, 19.792, 16.813], [15.183, 19.954, 18.018], [16.997, 17.985, 18.191], [18.887, 10.47, 19.094], [20.652, 12.502, 16.813], [18.851, 12.507, 18.194], [20.634, 10.559, 17.826], [18.992, 14.412, 19.276], [20.97, 16.134, 16.81], [19.048, 16.246, 17.854], [20.816, 14.319, 18.018], [19.031, 18.023, 19.094], [20.811, 19.95, 16.722], [18.94, 19.77, 17.829], [20.995, 18.075, 17.824], [0.865, 6.925, 13.747], [2.59, 9.514, 13.815], [0.007, -0.001, 13.747], [1.739, 2.585, 13.774], [3.452, 5.193, 13.776], [5.211, 7.816, 13.813], [6.933, 10.406, 13.748], [4.345, 0.872, 13.772], [6.06, 3.478, 13.774], [7.791, 6.067, 13.748], [9.532, 8.666, 13.812], [8.683, 1.723, 13.814], [10.381, 4.344, 13.814], [7.371, 8.231, 13.916], [9.097, 10.827, 13.917], [6.511, 1.302, 13.891], [8.218, 3.897, 13.944], [9.966, 6.504, 13.916], [0.429, 9.099, 13.916], [2.169, 0.42, 13.891], [10.845, 2.169, 13.943], [1.287, 4.762, 13.892], [3.035, 7.351, 13.944], [4.764, 9.978, 13.943], [3.9, 3.032, 13.944], [5.629, 5.644, 13.892], [9.965, 6.499, 11.598], [0.433, 9.098, 11.598], [9.098, 10.831, 11.598], [10.831, 2.166, 11.598], [1.3, 4.766, 11.598], [3.033, 7.365, 11.598], [4.766, 9.965, 11.598], [2.166, 0.433, 11.598], [3.899, 3.033, 11.598], [5.632, 5.632, 11.598], [7.365, 8.232, 11.598], [6.499, 1.3, 11.598], [8.232, 3.899, 11.598], [5.199, 7.799, 11.699], [6.932, 10.398, 11.699], [4.332, 0.866, 11.699], [6.066, 3.466, 11.699], [7.799, 6.066, 11.699], [9.532, 8.665, 11.699], [0.0, 0.0, 11.699], [8.665, 1.733, 11.699], [10.398, 4.332, 11.699], [0.866, 6.932, 11.699], [2.6, 9.532, 11.699], [1.733, 2.6, 11.699], [3.466, 5.199, 11.699], [7.799, 6.066, 9.479], [9.532, 8.665, 9.479], [6.932, 10.398, 9.479], [8.665, 1.733, 9.479], [10.398, 4.332, 9.479], [0.866, 6.932, 9.479], [2.6, 9.532, 9.479], [0.0, 0.0, 9.479], [1.733, 2.6, 9.479], [3.466, 5.199, 9.479], [5.199, 7.799, 9.479], [4.332, 0.866, 9.479], [6.066, 3.466, 9.479], [3.033, 7.365, 9.34], [4.766, 9.965, 9.34], [2.166, 0.433, 9.34], [3.899, 3.033, 9.34], [5.632, 5.632, 9.34], [7.365, 8.232, 9.34], [9.098, 10.831, 9.34], [6.499, 1.3, 9.34], [8.232, 3.899, 9.34], [9.965, 6.499, 9.34], [0.433, 9.098, 9.34], [10.831, 2.166, 9.34], [1.3, 4.766, 9.34], [5.632, 5.632, 7.291], [7.365, 8.232, 7.291], [4.766, 9.965, 7.291], [6.499, 1.3, 7.291], [8.232, 3.899, 7.291], [9.965, 6.499, 7.291], [0.433, 9.098, 7.291], [9.098, 10.831, 7.291], [10.831, 2.166, 7.291], [1.3, 4.766, 7.291], [3.033, 7.365, 7.291], [2.166, 0.433, 7.291], [3.899, 3.033, 7.291], [0.866, 6.932, 7.108], [2.6, 9.532, 7.108], [0.0, 0.0, 7.108], [1.733, 2.6, 7.108], [3.466, 5.199, 7.108], [5.199, 7.799, 7.108], [6.932, 10.398, 7.108], [4.332, 0.866, 7.108], [6.066, 3.466, 7.108], [7.799, 6.066, 7.108], [9.532, 8.665, 7.108], [8.665, 1.733, 7.108], [10.398, 4.332, 7.108]]}}, {"contact_thickness": "5 planes", "contact_strains": [-0.0126, -0.0126], "area_A2": 126.89, "weight": 0.5, "values": {"electron_barrier_eV": 1.361, "hole_barrier_eV": 2.627, "work_function_of_slab_underside_eV": 3.684, "vacuum_level_change_on_adding_sheet_eV": -0.166, "rigid_work_of_separation_J_per_m2": 0.699, "spacing_between_outer_planes_A": 2.962}, "largest_force_eV_per_A": 0.038, "structure_from_learned_potential": {"cell_A": [[11.265, 0.0, 0.0], [0.0, 11.265, 0.0], [0.0, 0.0, 28.948]], "symbols": ["Sn", "Sn", "O", "O", "Sn", "Sn", "O", "O", "Sn", "Sn", "O", "O", "Sn", "Sn", "O", "O", "Sn", "Sn", "O", "O", "Sn", "Sn", "O", "O", "Sn", "Sn", "O", "O", "Sn", "Sn", "O", "O", "Sn", "Sn", "O", "O", "Nb", "Nb", "Nb", "Nb", "Nb", "Nb", "Nb", "Nb", "Nb", "Nb", "Nb", "Nb", "Nb", "C", "C", "C", "C", "C", "C", "C", "C", "C", "C", "C", "C", "C", "Nb", "Nb", "Nb", "Nb", "Nb", "Nb", "Nb", "Nb", "Nb", "Nb", "Nb", "Nb", "Nb", "C", "C", "C", "C", "C", "C", "C", "C", "C", "C", "C", "C", "C", "Nb", "Nb", "Nb", "Nb", "Nb", "Nb", "Nb", "Nb", "Nb", "Nb", "Nb", "Nb", "Nb", "C", "C", "C", "C", "C", "C", "C", "C", "C", "C", "C", "C", "C", "Nb", "Nb", "Nb", "Nb", "Nb", "Nb", "Nb", "Nb", "Nb", "Nb", "Nb", "Nb", "Nb", "C", "C", "C", "C", "C", "C", "C", "C", "C", "C", "C", "C", "C", "Nb", "Nb", "Nb", "Nb", "Nb", "Nb", "Nb", "Nb", "Nb", "Nb", "Nb", "Nb", "Nb", "C", "C", "C", "C", "C", "C", "C", "C", "C", "C", "C", "C", "C"], "positions_A": [[7.774, 6.78, 21.536], [9.539, 8.674, 19.106], [7.672, 8.518, 20.221], [9.691, 6.805, 20.221], [7.644, 10.434, 21.538], [9.379, 12.511, 19.288], [7.593, 12.474, 20.646], [9.382, 10.542, 20.224], [7.708, 14.381, 21.762], [9.693, 16.095, 19.288], [7.758, 16.214, 20.35], [9.536, 14.302, 20.528], [11.428, 6.903, 21.537], [13.374, 8.826, 19.288], [11.399, 8.828, 20.228], [13.254, 6.894, 20.348], [11.303, 10.568, 21.537], [13.366, 12.486, 19.46], [11.318, 12.395, 20.34], [13.341, 10.611, 20.638], [11.37, 14.223, 21.753], [13.355, 16.115, 19.458], [11.474, 16.131, 20.632], [13.301, 14.197, 20.755], [15.094, 6.842, 21.756], [16.965, 8.514, 19.286], [15.169, 8.669, 20.52], [17.002, 6.735, 20.636], [15.249, 10.497, 21.756], [16.988, 12.493, 19.465], [15.282, 12.43, 20.766], [17.08, 10.45, 20.345], [15.171, 14.306, 21.948], [16.986, 16.12, 19.46], [15.06, 16.18, 20.755], [17.041, 14.418, 20.764], [0.871, 6.919, 15.94], [2.584, 9.522, 16.003], [0.009, 0.003, 15.941], [1.736, 2.579, 15.97], [3.444, 5.192, 15.971], [5.212, 7.805, 16.003], [6.925, 10.407, 15.94], [4.35, 0.869, 15.97], [6.059, 3.483, 15.971], [7.786, 6.058, 15.94], [9.531, 8.663, 16.03], [8.673, 1.717, 16.002], [10.386, 4.345, 16.004], [7.365, 8.229, 16.172], [9.097, 10.829, 16.174], [6.509, 1.301, 16.16], [8.21, 3.899, 16.174], [9.964, 6.498, 16.172], [0.432, 9.096, 16.171], [2.169, 0.419, 16.162], [10.85, 2.162, 16.174], [1.286, 4.759, 16.16], [3.03, 7.344, 16.175], [4.767, 9.982, 16.173], [3.898, 3.031, 16.168], [5.626, 5.641, 16.159], [9.965, 6.499, 13.837], [0.433, 9.098, 13.837], [9.098, 10.831, 13.837], [10.831, 2.166, 13.837], [1.3, 4.766, 13.837], [3.033, 7.365, 13.837], [4.766, 9.965, 13.837], [2.166, 0.433, 13.837], [3.899, 3.033, 13.837], [5.632, 5.632, 13.837], [7.365, 8.232, 13.837], [6.499, 1.3, 13.837], [8.232, 3.899, 13.837], [5.199, 7.799, 13.849], [6.932, 10.398, 13.849], [4.332, 0.866, 13.849], [6.066, 3.466, 13.849], [7.799, 6.066, 13.849], [9.532, 8.665, 13.849], [0.0, 0.0, 13.849], [8.665, 1.733, 13.849], [10.398, 4.332, 13.849], [0.866, 6.932, 13.849], [2.6, 9.532, 13.849], [1.733, 2.6, 13.849], [3.466, 5.199, 13.849], [7.799, 6.066, 11.559], [9.532, 8.665, 11.559], [6.932, 10.398, 11.559], [8.665, 1.733, 11.559], [10.398, 4.332, 11.559], [0.866, 6.932, 11.559], [2.6, 9.532, 11.559], [0.0, 0.0, 11.559], [1.733, 2.6, 11.559], [3.466, 5.199, 11.559], [5.199, 7.799, 11.559], [4.332, 0.866, 11.559], [6.066, 3.466, 11.559], [3.033, 7.365, 11.603], [4.766, 9.965, 11.603], [2.166, 0.433, 11.603], [3.899, 3.033, 11.603], [5.632, 5.632, 11.603], [7.365, 8.232, 11.603], [9.098, 10.831, 11.603], [6.499, 1.3, 11.603], [8.232, 3.899, 11.603], [9.965, 6.499, 11.603], [0.433, 9.098, 11.603], [10.831, 2.166, 11.603], [1.3, 4.766, 11.603], [5.632, 5.632, 9.374], [7.365, 8.232, 9.374], [4.766, 9.965, 9.374], [6.499, 1.3, 9.374], [8.232, 3.899, 9.374], [9.965, 6.499, 9.374], [0.433, 9.098, 9.374], [9.098, 10.831, 9.374], [10.831, 2.166, 9.374], [1.3, 4.766, 9.374], [3.033, 7.365, 9.374], [2.166, 0.433, 9.374], [3.899, 3.033, 9.374], [0.866, 6.932, 9.305], [2.6, 9.532, 9.305], [0.0, 0.0, 9.305], [1.733, 2.6, 9.305], [3.466, 5.199, 9.305], [5.199, 7.799, 9.305], [6.932, 10.398, 9.305], [4.332, 0.866, 9.305], [6.066, 3.466, 9.305], [7.799, 6.066, 9.305], [9.532, 8.665, 9.305], [8.665, 1.733, 9.305], [10.398, 4.332, 9.305], [3.466, 5.199, 7.226], [5.199, 7.799, 7.226], [2.6, 9.532, 7.226], [4.332, 0.866, 7.226], [6.066, 3.466, 7.226], [7.799, 6.066, 7.226], [9.532, 8.665, 7.226], [6.932, 10.398, 7.226], [8.665, 1.733, 7.226], [10.398, 4.332, 7.226], [0.866, 6.932, 7.226], [0.0, 0.0, 7.226], [1.733, 2.6, 7.226], [9.965, 6.499, 7.0], [0.433, 9.098, 7.0], [9.098, 10.831, 7.0], [10.831, 2.166, 7.0], [1.3, 4.766, 7.0], [3.033, 7.365, 7.0], [4.766, 9.965, 7.0], [2.166, 0.433, 7.0], [3.899, 3.033, 7.0], [5.632, 5.632, 7.0], [7.365, 8.232, 7.0], [6.499, 1.3, 7.0], [8.232, 3.899, 7.0]]}, "structure_after_dft": {"cell_A": [[11.265, 0.0, 0.0], [0.0, 11.265, 0.0], [0.0, 0.0, 28.948]], "symbols": ["Sn", "Sn", "O", "O", "Sn", "Sn", "O", "O", "Sn", "Sn", "O", "O", "Sn", "Sn", "O", "O", "Sn", "Sn", "O", "O", "Sn", "Sn", "O", "O", "Sn", "Sn", "O", "O", "Sn", "Sn", "O", "O", "Sn", "Sn", "O", "O", "Nb", "Nb", "Nb", "Nb", "Nb", "Nb", "Nb", "Nb", "Nb", "Nb", "Nb", "Nb", "Nb", "C", "C", "C", "C", "C", "C", "C", "C", "C", "C", "C", "C", "C", "Nb", "Nb", "Nb", "Nb", "Nb", "Nb", "Nb", "Nb", "Nb", "Nb", "Nb", "Nb", "Nb", "C", "C", "C", "C", "C", "C", "C", "C", "C", "C", "C", "C", "C", "Nb", "Nb", "Nb", "Nb", "Nb", "Nb", "Nb", "Nb", "Nb", "Nb", "Nb", "Nb", "Nb", "C", "C", "C", "C", "C", "C", "C", "C", "C", "C", "C", "C", "C", "Nb", "Nb", "Nb", "Nb", "Nb", "Nb", "Nb", "Nb", "Nb", "Nb", "Nb", "Nb", "Nb", "C", "C", "C", "C", "C", "C", "C", "C", "C", "C", "C", "C", "C", "Nb", "Nb", "Nb", "Nb", "Nb", "Nb", "Nb", "Nb", "Nb", "Nb", "Nb", "Nb", "Nb", "C", "C", "C", "C", "C", "C", "C", "C", "C", "C", "C", "C", "C"], "positions_A": [[7.759, 6.733, 21.3], [9.536, 8.67, 18.94], [7.658, 8.479, 20.04], [9.728, 6.791, 20.038], [7.6, 10.449, 21.3], [9.361, 12.496, 19.032], [7.558, 12.491, 20.406], [9.346, 10.548, 20.039], [7.705, 14.395, 21.488], [9.712, 16.109, 19.03], [7.779, 16.232, 20.047], [9.538, 14.303, 20.249], [11.475, 6.892, 21.297], [13.363, 8.846, 19.031], [11.415, 8.861, 20.038], [13.241, 6.913, 20.045], [11.316, 10.608, 21.298], [13.374, 12.488, 19.179], [11.296, 12.373, 20.044], [13.358, 10.652, 20.4], [11.374, 14.212, 21.481], [13.359, 16.102, 19.18], [11.521, 16.116, 20.397], [13.302, 14.154, 20.515], [15.079, 6.838, 21.485], [16.977, 8.495, 19.031], [15.17, 8.672, 20.249], [16.982, 6.689, 20.403], [15.262, 10.506, 21.484], [16.986, 12.509, 19.183], [15.32, 12.435, 20.52], [17.1, 10.43, 20.045], [15.168, 14.303, 21.698], [16.966, 16.116, 19.184], [15.019, 16.172, 20.524], [17.039, 14.455, 20.528], [0.865, 6.924, 16.016], [2.584, 9.508, 16.095], [0.008, -0.002, 16.016], [1.74, 2.582, 16.051], [3.449, 5.192, 16.052], [5.215, 7.822, 16.094], [6.934, 10.407, 16.016], [4.349, 0.874, 16.05], [6.059, 3.483, 16.051], [7.79, 6.067, 16.016], [9.532, 8.666, 16.083], [8.688, 1.718, 16.094], [10.375, 4.348, 16.094], [7.371, 8.232, 16.191], [9.099, 10.826, 16.192], [6.514, 1.304, 16.162], [8.215, 3.901, 16.222], [9.964, 6.505, 16.191], [0.428, 9.098, 16.191], [2.171, 0.418, 16.162], [10.848, 2.165, 16.221], [1.284, 4.761, 16.162], [3.032, 7.348, 16.221], [4.767, 9.982, 16.222], [3.899, 3.033, 16.225], [5.628, 5.648, 16.162], [9.965, 6.499, 13.916], [0.433, 9.098, 13.916], [9.098, 10.831, 13.916], [10.831, 2.166, 13.916], [1.3, 4.766, 13.916], [3.033, 7.365, 13.916], [4.766, 9.965, 13.916], [2.166, 0.433, 13.916], [3.899, 3.033, 13.916], [5.632, 5.632, 13.916], [7.365, 8.232, 13.916], [6.499, 1.3, 13.916], [8.232, 3.899, 13.916], [5.199, 7.799, 13.908], [6.932, 10.398, 13.908], [4.332, 0.866, 13.908], [6.066, 3.466, 13.908], [7.799, 6.066, 13.908], [9.532, 8.665, 13.908], [0.0, 0.0, 13.908], [8.665, 1.733, 13.908], [10.398, 4.332, 13.908], [0.866, 6.932, 13.908], [2.6, 9.532, 13.908], [1.733, 2.6, 13.908], [3.466, 5.199, 13.908], [7.799, 6.066, 11.65], [9.532, 8.665, 11.65], [6.932, 10.398, 11.65], [8.665, 1.733, 11.65], [10.398, 4.332, 11.65], [0.866, 6.932, 11.65], [2.6, 9.532, 11.65], [0.0, 0.0, 11.65], [1.733, 2.6, 11.65], [3.466, 5.199, 11.65], [5.199, 7.799, 11.65], [4.332, 0.866, 11.65], [6.066, 3.466, 11.65], [3.033, 7.365, 11.662], [4.766, 9.965, 11.662], [2.166, 0.433, 11.662], [3.899, 3.033, 11.662], [5.632, 5.632, 11.662], [7.365, 8.232, 11.662], [9.098, 10.831, 11.662], [6.499, 1.3, 11.662], [8.232, 3.899, 11.662], [9.965, 6.499, 11.662], [0.433, 9.098, 11.662], [10.831, 2.166, 11.662], [1.3, 4.766, 11.662], [5.632, 5.632, 9.424], [7.365, 8.232, 9.424], [4.766, 9.965, 9.424], [6.499, 1.3, 9.424], [8.232, 3.899, 9.424], [9.965, 6.499, 9.424], [0.433, 9.098, 9.424], [9.098, 10.831, 9.424], [10.831, 2.166, 9.424], [1.3, 4.766, 9.424], [3.033, 7.365, 9.424], [2.166, 0.433, 9.424], [3.899, 3.033, 9.424], [0.866, 6.932, 9.397], [2.6, 9.532, 9.397], [0.0, 0.0, 9.397], [1.733, 2.6, 9.397], [3.466, 5.199, 9.397], [5.199, 7.799, 9.397], [6.932, 10.398, 9.397], [4.332, 0.866, 9.397], [6.066, 3.466, 9.397], [7.799, 6.066, 9.397], [9.532, 8.665, 9.397], [8.665, 1.733, 9.397], [10.398, 4.332, 9.397], [3.466, 5.199, 7.292], [5.199, 7.799, 7.292], [2.6, 9.532, 7.292], [4.332, 0.866, 7.292], [6.066, 3.466, 7.292], [7.799, 6.066, 7.292], [9.532, 8.665, 7.292], [6.932, 10.398, 7.292], [8.665, 1.733, 7.292], [10.398, 4.332, 7.292], [0.866, 6.932, 7.292], [0.0, 0.0, 7.292], [1.733, 2.6, 7.292], [9.965, 6.499, 7.103], [0.433, 9.098, 7.103], [9.098, 10.831, 7.103], [10.831, 2.166, 7.103], [1.3, 4.766, 7.103], [3.033, 7.365, 7.103], [4.766, 9.965, 7.103], [2.166, 0.433, 7.103], [3.899, 3.033, 7.103], [5.632, 5.632, 7.103], [7.365, 8.232, 7.103], [6.499, 1.3, 7.103], [8.232, 3.899, 7.103]]}}], "notes_on_the_results": {"notes": ["some of the sheet's atoms lie about a bond's length from the contact's, so mixed states may lie in its gap"]}, "run_times": ["starting structure from the learned potential PET-MAD, 2 runs (140 to 166 atoms): 104 to 131 s each on 16 vCPUs (AMD EPYC).", "r²SCAN+rVV10 relaxation in our DFT code, 2 runs (140 to 166 atoms): 428 to 1,693 s each on 60 vCPUs (AMD EPYC, Intel Xeon).", "r²SCAN+rVV10 single point in our DFT code, 2 runs (140 to 166 atoms): 177 to 384 s each on 60 vCPUs (AMD EPYC, Intel Xeon).", "r²SCAN+rVV10 single points on the whole and its two parts in our DFT code, 2 runs (140 to 166 atoms): 215 to 216 s each on 60 vCPUs (AMD EPYC, Intel Xeon)."]}